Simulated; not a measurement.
{"formula": "Ca2Ir2Al3", "space_group": "C2/m", "property": "optical response and colour of a metal", "method": {"name": "r²SCAN", "program": "dft", "known_error": "In our tests on 21 metals, its reflectance near 633 nm missed the measured one by 4 percentage points in the median, but by 19 to 28 in copper, TiN and AuAl₂, and in an earlier test by 38 in VN."}, "notes": ["The spectrum is that of independent particles, without local fields or spin–orbit coupling. The free electrons' damping isn't calculated, but taken as 0.1 eV. The transitions between bands are smeared by 0.1 eV, and their lifetimes, which would smooth peaks and dips, are left out.", "A reflectance is a flat surface's at normal incidence, and the colour is that of its mirror reflection in daylight. They and ε are means over polarisations. The film is free-standing and has that mean ε, and the sunlight is AM1.5G. The sphere is far smaller than the wavelength, and a value for a range is a mean over photon energy.", "The lowest plasmon is taken as the first energy at which ε₁ rises through zero with an ε₂ under 2, or under 5 if that zero is sharp. The strongest peak of energy loss can lie far higher. Over 8 eV ε₁ often grazes zero, so the plasmon can be many eV wide, and another zero could have counted. Its energy hasn't been tested against measurement."], "values": {"unscreened_plasma_energy_of_free_electrons_eV": 3.57, "least_unscreened_plasma_energy_over_polarisations_eV": 2.36, "polarisation_of_plasmon_and_onset": "in the direction in which the crystal conducts best", "lowest_plasmon_eV": 15.24, "interband_onset_eV": null, "reflectance_percent": {"450 nm": 43, "550 nm": 47, "633 nm": 51, "650 nm": 53}, "permittivity_at_633_nm": {"ε1": -4.1, "ε2": 10}, "interband_ε2": {"0.5 eV": 66, "0.75 eV": 38, "1 eV": 30, "1.25 eV": 23, "1.5 eV": 19, "2 eV": 10, "3 eV": 9.8, "5 eV": 5.6}, "plasmonic_quality_−ε1/ε2_at_633_nm": 0.39, "colour_CIELAB": {"L*": 75, "a*": -1, "b*": 4, "C*": 4}, "sunlight_absorbed_by_an_opaque_piece_percent": 44, "daylight_through_a_10_nm_film_percent": 39, "width_of_hyperbolic_range_eV": 0.0, "absorption_of_a_small_sphere_in_water_um2_per_um3": {"400 to 700 nm": 21, "700 to 1350 nm": 6.4}, "mean_interband_ε2_from_800_to_2500_nm": 32}, "structure": {"cell": {"a": 10.759, "b": 4.034, "c": 7.251, "beta": 117.67}, "sites": [["Ca", "4i", 0.3567, 0, 0.2265], ["Ir", "4i", 0.3729, 0, 0.7907], ["Al", "2a", 0, 0, 0], ["Al", "4i", 0.154, 0, 0.4369]], "relaxed_in": "r²SCAN", "starting_structure": "a calculated one from the Alexandria database"}, "ground_state": {"method": "r²SCAN", "program": "dft", "energy_above_hull_meV_per_atom": 4, "magnetic_order": "none"}, "notes_on_the_results": {"notes": ["The free electrons' plasma energy is 3.57 eV (4.6 along b, 3.4 at 46° from c and 2.4 at 19° from a). The plasmon is given for light polarised in the direction in which the crystal conducts best. That polarisation's ε₁ first rises through zero at 4.02 eV, but with an ε₂ of 6.3 that is too damped to count as a plasmon. The lowest zero that is sharp, or has little loss, is the plasmon at 15.24 eV.", "Up to 8 eV, the mean ε₂ of the transitions between bands has a local peak of 10 at 3.1 eV. For light polarised in the direction in which the crystal conducts best, the ε₂ of the transitions between bands is already over 1 at 0.3 eV, the lowest energy that is looked at, so no onset is given. A clear window, in which it stays under 1 just above the plasmon, is looked for only where the plasmon lies under 5 eV.", "At 633 nm, by axis, ε is −12 + 14i along b, −2.9 + 9.2i at 43° from a and 3.0 + 8.7i at 16° from c. Depending on the polarisation, the reflectance runs from 35 to 70%, a contrast of 35 points.", "The absorption of a small sphere of it in water has no strong, clear peak between 0.5 and 5 eV, but rises to 81 μm² per μm³ by 5 eV. The sphere's plasmon needs ε₁ near −3.5 and a small ε₂.", "From 0.58 eV to 7.78 eV, ε₁ is negative for one polarisation and positive for another. But to count as hyperbolic it has to be larger in size than ε₂ in both, and no such range is 0.05 eV wide. Within that stretch it comes nearest at 2.84 eV, where ε is −5.1 + 6.3i along b and 6.5 + 9.1i at 53° from a."]}, "run_times": {"this_property": ["r²SCAN single point with independent-particle optics (7 atoms, 450 k-points, 94 bands, k·p interpolation between the k-points): 95 s on 4 vCPUs (AMD EPYC)."]}}